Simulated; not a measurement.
{"formula": "CoIr2", "space_group": "P-62m", "property": "altermagnetism and spin splitting", "method": {"name": "r²SCAN", "program": "dft", "known_error": "Its classing of a given order agreed with a second analysis for all 137 antiferromagnets in our tests, so it is as sure as the calculated order and structure."}, "notes": ["The values leave out spin–orbit coupling.", "The remaining notes are on the crystal's structure and ground state.", "r²SCAN puts the magnetic metals Cr, Fe and Co too low in energy beside many of their compounds, so one that has been made can seem unstable, most of all where that element is among its competing phases.", "r²SCAN can give a metal moments that are too large, or that the real one lacks, and can choose the wrong order."], "caution": "The crystal's structure or ground state is in some doubt; see the notes after the results.", "values": {"is_altermagnet": false, "largest_spin_moment_within_a_sphere_μB": 1.99}, "structure": {"cell": {"a": 7.138, "c": 2.686}, "sites": [["Co", "1a", 0, 0, 0], ["Co", "2d", "1/3", "2/3", 0.5], ["Ir", "3f", 0.364, 0, 0], ["Ir", "3g", 0.7016, 0, 0.5]], "relaxed_in": "r²SCAN", "starting_structure": "a calculated one from the Alexandria database"}, "ground_state": {"method": "r²SCAN", "program": "dft", "energy_above_hull_meV_per_atom": 86, "magnetic_order": "antiferromagnetic"}, "notes_on_the_results": {"notes": ["In the calculated order, spins are parallel out to 2.69 Å, and opposed in 2/3 of the Co2–Co2 pairs at 4.12 Å and in 1/3 of the Co1–Co2 pairs at 4.33 Å. An element's sites are numbered as they come in the structure. The real crystal's pattern can be another.", "It isn't an altermagnet, since a translation takes one spin's atoms to the other's, which makes the two spins' bands the same at every k-point. None of the orders that were searched is one.", "The remaining notes are on the crystal's structure and ground state.", "Another structure of this formula, one from Alexandria in space group Immm, lies 40 meV per atom below the crystal.", "In its magnetic order, a distortion shifts atoms by up to 0.01 Å, which is averaged out in the structure that is given."]}}